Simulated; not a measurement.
{"formula": "PdPtCu2", "space_group": "Fm-3m", "property": "Bader charges", "method": {"name": "r²SCAN, with Bader's analysis of the density", "program": "our DFT code", "known_error": "In our tests on over 100 crystals, our DFT code's and VASP's mean charges of an element differed by 0.01 e in the median, and by about 0.3 e at most, in perchlorates, where our DFT code's match a calculation with all the electrons."}, "notes": ["A Bader charge is not an oxidation state: in a salt it's usually smaller, and in an alloy it also counts how the atoms share the space.", "Our own script averages the atoms' charges, and gives any maximum of the density on a bond between two like atoms of a non-metal or metalloid to those atoms.", "Electrons between the atoms, as in an electride, count as an atom's unless the density has a maximum there.", "The values leave out spin–orbit coupling."], "caution": "The crystal's structure or ground state is in some doubt; see the notes after the results.", "structure": {"cell": {"a": 5.971}, "sites": [["Pd", "4a", 0, 0, 0], ["Pt", "4b", 0.5, 0.5, 0.5], ["Cu", "8c", 0.25, 0.25, 0.25]], "relaxed_in": "r²SCAN", "starting_structure": "a calculated one from the Alexandria database"}, "values": {"mean_charges_e": {"Pd": -0.15, "Pt": -0.54, "Cu": 0.35}, "mean_basin_volumes_Å3": {"Pd": 15.0, "Pt": 17.7, "Cu": 10.3}}, "ground_state": {"method": "r²SCAN", "program": "our DFT code", "energy_above_hull_meV_per_atom": 20, "magnetic_order": "none"}, "notes_on_the_results": {"notes": ["The remaining notes are on the crystal's structure and ground state.", "Another structure of this formula, one from Alexandria in space group Cmmm, lies 10 meV per atom below the crystal.", "Spin–orbit coupling takes the ground state's density of states at the Fermi level from 0.96 to 0.63 per eV per atom. So large a change may come from a sharp peak, and is then unreliable."]}, "run_times": {"this_property": ["Our DFT code, r²SCAN single point with Bader charges (4 atoms, 16×16×16 k-mesh): 11 s on 4 vCPUs (AMD EPYC)."]}}